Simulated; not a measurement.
{"formula": "Co3Sn7", "space_group": "Im-3m", "property": "optical response and colour of a metal", "method": {"name": "r²SCAN", "program": "dft", "known_error": "In our tests on 21 metals, its reflectance near 633 nm missed the measured one by 4 percentage points in the median, but by 19 to 28 in copper, TiN and AuAl₂, and in an earlier test by 38 in VN."}, "notes": ["The spectrum is that of independent particles, without local fields or spin–orbit coupling. The free electrons' damping isn't calculated, but taken as 0.1 eV. The transitions between bands are smeared by 0.1 eV, and their lifetimes, which would smooth peaks and dips, are left out.", "A reflectance is a flat surface's at normal incidence, and the colour is that of its mirror reflection in daylight. They and ε are means over polarisations. The film is free-standing and has that mean ε, and the sunlight is AM1.5G. The sphere is far smaller than the wavelength, and a value for a range is a mean over photon energy. The dip is the lowest clear local minimum from 390 to 750 nm, and its place is only rough.", "The lowest plasmon is taken as the first energy at which ε₁ rises through zero with an ε₂ under 2, or under 5 if that zero is sharp. The strongest peak of energy loss can lie far higher. Over 8 eV ε₁ often grazes zero, so the plasmon can be many eV wide, and another zero could have counted. Its energy hasn't been tested against measurement.", "The remaining notes are on the crystal's structure and ground state.", "r²SCAN puts the magnetic metals Cr, Fe and Co too low in energy beside many of their compounds, so one that has been made can seem unstable, most of all where that element is among its competing phases. r²SCAN puts grey tin, the reference for Sn, about 0.1 eV per atom too far below white tin, the metal (against the real difference in Mehl et al., arXiv:2010.07168). So a metal's formation energy can be about 0.1 eV too high for each Sn atom, as our fit to measured intermetallics also finds, with a wide scatter. That changes its energy above the hull only where elemental Sn is a competing phase."], "structure": {"cell": {"a": 9.167}, "sites": [["Co", "12e", 0.3466, 0, 0], ["Sn", "12d", 0.25, 0, 0.5], ["Sn", "16f", 0.1627, 0.1627, 0.1627]], "relaxed_in": "r²SCAN", "starting_structure": "a calculated one from the Alexandria database"}, "values": {"unscreened_plasma_energy_of_free_electrons_eV": 1.63, "lowest_plasmon_eV": 15.28, "interband_onset_eV": null, "reflectance_percent": {"450 nm": 55, "550 nm": 57, "633 nm": 59, "650 nm": 59}, "permittivity_at_633_nm": {"ε1": 7.6, "ε2": 33}, "dip_in_reflectance": {"wavelength_nm": 460, "reflectance_percent": 55}, "interband_ε2": {"0.5 eV": 43, "0.75 eV": 67, "1 eV": 42, "1.25 eV": 31, "1.5 eV": 32, "2 eV": 32, "3 eV": 30, "5 eV": 9.5}, "colour_CIELAB": {"L*": 80, "a*": 0, "b*": 2, "C*": 2}, "sunlight_absorbed_by_an_opaque_piece_percent": 41, "daylight_through_a_10_nm_film_percent": 14, "absorption_of_a_small_sphere_in_water_um2_per_um3": {"400 to 700 nm": 8.1, "700 to 1350 nm": 3.2}, "mean_interband_ε2_from_800_to_2500_nm": 43}, "ground_state": {"method": "r²SCAN", "program": "dft", "energy_above_hull_meV_per_atom": 123, "magnetic_order": "none"}, "notes_on_the_results": {"notes": ["The mean ε₁ first rises through zero at 0.11 eV, but with an ε₂ of 169 that is too damped to count as a plasmon. The lowest zero that is sharp, or has little loss, is the plasmon at 15.28 eV.", "Up to 8 eV, the mean ε₂ of the transitions between bands has local peaks of 68 at 0.8 eV and 33 at 3.1 eV. It is already over 1 at 0.3 eV, the lowest energy that is looked at, so no onset is given. A clear window, in which it stays under 1 just above the plasmon, is looked for only where the plasmon lies under 5 eV.", "The absorption of a small sphere of it in water has no strong, clear peak between 0.5 and 5 eV, but rises to 41 μm² per μm³ by 5 eV. The sphere's plasmon needs ε₁ near −3.5 and a small ε₂."]}, "run_times": {"this_property": ["r²SCAN single point with independent-particle optics (20 atoms, 6×6×6 k-mesh, 291 bands, k·p interpolation between the k-points): 2.6 min on 4 vCPUs (AMD EPYC)."]}}